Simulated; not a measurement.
{"formula": "SrCaZnSi3", "space_group": "Fmmm", "property": "optical response and colour of a metal", "method": {"name": "r²SCAN", "program": "dft", "known_error": "In our tests on 21 metals, its reflectance near 633 nm missed the measured one by 4 percentage points in the median, but by 19 to 28 in copper, TiN and AuAl₂, and in an earlier test by 38 in VN."}, "notes": ["The spectrum is that of independent particles, without local fields or spin–orbit coupling. The free electrons' damping isn't calculated, but taken as 0.1 eV. The transitions between bands are smeared by 0.1 eV, and their lifetimes, which would smooth peaks and dips, are left out.", "A reflectance is a flat surface's at normal incidence, and the colour is that of its mirror reflection in daylight. They and ε are means over polarisations. The film is free-standing and has that mean ε, and the sunlight is AM1.5G. The sphere is far smaller than the wavelength, and a value for a range is a mean over photon energy. The dip is the lowest clear local minimum from 390 to 750 nm, and its place is only rough.", "The lowest plasmon is taken as the first energy at which ε₁ rises through zero with an ε₂ under 2, or under 5 if that zero is sharp. The strongest peak of energy loss can lie far higher. Over 8 eV ε₁ often grazes zero, so the plasmon can be many eV wide, and another zero could have counted. Its energy hasn't been tested against measurement."], "structure": {"cell": {"a": 8.182, "b": 9.069, "c": 14.193}, "sites": [["Sr", "8f", 0.25, 0.25, 0.25], ["Ca", "8h", 0, 0.2433, 0], ["Zn", "8i", 0, 0, 0.3347], ["Si", "8i", 0, 0, 0.1644], ["Si", "16n", 0.249, 0, 0.4179]], "relaxed_in": "r²SCAN", "starting_structure": "a calculated one, made by putting other elements into a structure from the Materials Project or the Crystallography Open Database and relaxing it with the learned potential PET-OMat"}, "values": {"unscreened_plasma_energy_of_free_electrons_eV": 3.36, "least_unscreened_plasma_energy_over_polarisations_eV": 2.19, "polarisation_of_plasmon_and_onset": "along a", "lowest_plasmon_eV": 13.41, "interband_onset_eV": null, "reflectance_percent": {"450 nm": 45, "550 nm": 30, "633 nm": 28, "650 nm": 28}, "permittivity_at_633_nm": {"ε1": 4.8, "ε2": 5.2}, "dip_in_reflectance": {"wavelength_nm": 620, "reflectance_percent": 28}, "interband_ε2": {"0.5 eV": 11, "0.75 eV": 14, "1 eV": 20, "1.25 eV": 16, "1.5 eV": 9.4, "2 eV": 4.9, "3 eV": 15, "5 eV": 8.3}, "colour_CIELAB": {"L*": 62, "a*": 2, "b*": -16, "C*": 16}, "sunlight_absorbed_by_an_opaque_piece_percent": 57, "daylight_through_a_10_nm_film_percent": 51, "width_of_hyperbolic_range_eV": 0.07, "absorption_of_a_small_sphere_in_water_um2_per_um3": {"400 to 700 nm": 11, "700 to 1350 nm": 11}, "mean_interband_ε2_from_800_to_2500_nm": 15}, "ground_state": {"method": "r²SCAN", "program": "dft", "energy_above_hull_meV_per_atom": 10, "magnetic_order": "none"}, "notes_on_the_results": {"notes": ["The free electrons' plasma energy is 3.36 eV (4.1 along a, 2.2 along b and 3.5 along c). The plasmon is given for light polarised along a, where the crystal conducts best. That polarisation's ε₁ first rises through zero at 1.56 eV, but with an ε₂ of 9.5 that is too damped to count as a plasmon. The lowest zero that is sharp, or has little loss, is the plasmon at 13.41 eV.", "Up to 8 eV, the mean ε₂ of the transitions between bands has local peaks of 20 at 1.0 eV and 19 at 2.8 eV. For light polarised along a, the ε₂ of the transitions between bands is already over 1 at 0.3 eV, the lowest energy that is looked at, so no onset is given. A clear window, in which it stays under 1 just above the plasmon, is looked for only where the plasmon lies under 5 eV.", "At 633 nm, depending on the polarisation, it reflects 26% along a, 31% along b and 27% along c, a contrast of 5 points.", "Between 0.5 and 5 eV, a small sphere of it in water absorbs with its most prominent peak at 1.71 eV, where its cross-section for each volume is 16 μm² per μm³ and ε is 0.06 + 8.8i for the polarisation that absorbs most. By 5 eV that cross-section has risen further, to 56. The sphere's plasmon needs ε₁ near −3.5 and a small ε₂.", "From 0.63 eV to 0.70 eV the crystal is hyperbolic: ε₁ is negative for one polarisation and positive for another, and in both larger in size than ε₂. The loss matters least at 0.65 eV, where ε is −23 + 18i along a, 11 + 8.7i along b and −11 + 17i along c. Its lower end is set by the positive ε₁, and just beyond it ε is 8.2 + 8.3i along b. Its upper end is set by the negative ε₁, and just beyond it ε is −17 + 17i along a.", "The remaining notes are on the crystal's structure and ground state.", "The crystal's relaxation began in space group C2/m with 12 atoms in the primitive cell, and ended within 0.03 Å of the higher symmetry of space group Fmmm."]}, "run_times": {"this_property": ["r²SCAN single point with independent-particle optics (12 atoms, 243 k-points, 95 empty bands): 14 min on 16 vCPUs (AMD EPYC)."]}}